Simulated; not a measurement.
{"formula": "BiTa7O19", "space_group": "P-6c2", "property": "core-level shift in X-ray photoemission", "of": {"line": "Ta 4f", "reference": "tantalum, in space group 229"}, "method": {"name": "r²SCAN without spin–orbit coupling, with a core electron taken out of one atom in a supercell of 162 atoms, and the valence electrons relaxed (ΔSCF). Our own script subtracts the reference crystal's result", "program": "VASP 6.6.1, with our DFT code and pydefect 0.10.1 for a charged supercell's images", "known_error": "In our tests on 16 lines of oxides with a gap, 11 shifts were 0.4 to 1.5 eV above the measured ones, by 1.1 on average, and the others, which were Ti's and those of the narrow-gap Bi₂O₂Se, were up to 0.8 below them."}, "notes": ["The hole leaves the supercell charged. The screening part includes a correction of +0.25 eV for its periodic images, with the electrons' permittivity of 5.4 to 5.6 that our DFT code gives in r²SCAN.", "Counted from the valence band's top, as the known error's measurements of such crystals are too, a shift tells as much of that top as of the atom's charge. Counted from the Fermi level, as most spectra are, the line would lie higher by up to that top's real distance from the conduction band. The top is r²SCAN's, whose error differs between kinds of state, so a small shift between two crystals with unlike tops may be the functional's.", "The sites of Ta are numbered as the structure lists them, and a value without a site is the mean over its atoms.", "A positive shift is a higher binding energy than the reference's. The initial-state part is from the level's depth in the ground state, and the screening part is positive where the hole is screened less well than in the reference. Satellites, vibrations and surfaces are left out.", "The level's depth is from the crystal's own cell, and the screening part from two runs of the supercell with the same settings, with the hole and without. There the hole's atom is a species of its own, and the others may have softer PAW files.", "The reference was calculated at its measured structure.", "The remaining notes are on the crystal's structure and ground state.", "With spin–orbit coupling a gap in r²SCAN is usually too narrow, so it needn't be nearer the real one than the gap without."], "caution": "The crystal's structure or ground state is in some doubt; see the notes after the results.", "structure": {"cell": {"a": 6.226, "c": 20.055}, "sites": [["Bi", "2a", 0, 0, 0], ["Ta", "2c", "1/3", "2/3", 0], ["Ta", "12l", 0.0266, 0.3341, 0.1564], ["O", "4g", 0, 0, 0.134], ["O", "4h", "1/3", "2/3", 0.1669], ["O", "6k", 0.0437, 0.2922, 0.25], ["O", "12l", 0.0991, 0.3832, 0.0571], ["O", "12l", 0.4209, 0.0875, 0.6537]], "relaxed_in": "r²SCAN", "starting_structure": "a measured one from the Crystallography Open Database"}, "values": {"binding_energy_from_the_valence_band_top_eV": 23.65, "binding_energy_shift_eV": 2.05, "initial_state_part_eV": 0.4, "screening_part_eV": 1.65, "binding_energy_from_the_valence_band_top_by_site_eV": {"Ta1": 23.59, "Ta2": 23.66}, "binding_energy_shift_by_site_eV": {"Ta1": 1.99, "Ta2": 2.06}, "initial_state_part_by_site_eV": {"Ta1": 0.41, "Ta2": 0.4}, "screening_part_by_site_eV": {"Ta1": 1.58, "Ta2": 1.67}, "counted_from": "the valence band's top", "reference_counted_from": "the Fermi level"}, "ground_state": {"method": "r²SCAN", "program": "our DFT code", "energy_above_hull_meV_per_atom": 0, "magnetic_order": "none"}, "notes_on_the_results": {"notes": ["The remaining notes are on the crystal's structure and ground state.", "The ground state's band edges weren't searched for again with spin–orbit coupling, so its gap with that may be too wide.", "Without spin–orbit coupling, a wide gap in r²SCAN of an oxide of Bi is typically within about 10% of the measured edge of absorption."]}, "run_times": {"this_property": ["Our DFT code, r²SCAN DFPT permittivity and Born charges with their ground state (54 atoms, 32 k-points, further k-points of its own for the field's response): 48 s on 16 vCPUs (AMD EPYC).", "pydefect, image-charge correction: 2 s on 4 vCPUs (AMD EPYC).", "Its runs, timed or not, include those on its reference."]}}